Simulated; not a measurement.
{"formula": "LaGaTe2", "space_group": "P2_1/m", "property": "point defect", "of": {"defect": "N on Te's site", "site": ["Te", "2e", 0.7043, 0.25, 0.4207]}, "method": {"name": "r²SCAN+rVV10 supercell at one k-point, searched from several starting structures in PBEsol, corrected for its size, and set against HSE06's band edges", "program": "VASP 6.6.1, with our DFT code for the band edges and the permittivity, and pydefect 0.10.1 for the correction", "known_error": "Twenty-four acceptors' levels were 0.26 eV from measured ones on average, and mostly too deep; formation energies were 0.5 eV off for Schottky and Frenkel pairs, nearly all in halides, and a like calculation of neutral oxygen vacancies was 0.8 eV off."}, "notes": ["N₂ is taken as no richer than at 1000 K and 1 bar, and all else is at 0 K.", "Only the nearest neighbours are listed, so longer bonds may be left out.", "The remaining notes are on the crystal's structure and ground state.", "The gap in r²SCAN+rVV10 is typically 20 to 30% too narrow, by our tests."], "caution": "Some of these results are doubtful; see the notes after them.", "values": {"host_band_gap_eV": 1.52, "stable_charges": [0, -1], "transition_levels": [{"charges": "0/-1", "above_valence_band_eV": 0.01, "below_conduction_band_eV": 1.52, "kind": "shallow acceptor"}], "formation_energy_with_fermi_level_at_valence_band_top_eV": {"0": 3.27, "-1": 3.28}, "formation_energy_with_fermi_level_in_mid_gap_eV": 2.52, "growth_for_these_energies": {"favours_the_defect": "most", "chemical_potentials_from_elements_at_0_K_eV": {"N": -1.43, "Te": -0.83}, "in_equilibrium_with": ["the phases into which the crystal would decompose, in its place", "solid GaTe from the Materials Project", "solid GaN from the Materials Project"]}}, "structure": {"cell": {"a": 6.293, "b": 4.503, "c": 8.839, "beta": 110.32}, "sites": [["La", "2e", 0.1359, 0.25, 0.2919], ["Ga", "2e", 0.2663, 0.25, 0.8125], ["Te", "2e", 0.7043, 0.25, 0.4207], ["Te", "2e", 0.7241, 0.25, 0.9306]], "relaxed_in": "r²SCAN+rVV10", "starting_structure": "a calculated one from the Alexandria database"}, "ground_state": {"method": "r²SCAN+rVV10", "program": "our DFT code", "energy_above_hull_meV_per_atom": 23, "magnetic_order": "none"}, "notes_on_the_results": {"notes": ["Charges from +1 to −1 were calculated, in a supercell of 48 atoms whose images lie 11.0 Å apart. There, at one mean-value k-point, away from Γ, VASP relaxed ten defect structures with PBEsol, and then, with r²SCAN+rVV10, the best at each charge that the defect held. A relaxation stops, often at its first step in the second functional, once it is predicted to gain under 4 meV more in the first or 8 meV in the second, and that gain is counted. One that runs out of steps may have up to 50 meV left. The size correction (after Kumagai and Oba) uses a static permittivity of 20 to 39 by axis. Of two sites it is on the one that is lowest at a charge of −1, by 0.12 eV in PBEsol. Its other charges were started only there, and on another site its levels may differ.", "Aligned by the mean electrostatic potential, HSE06's valence-band top lies 0.10 eV below r²SCAN+rVV10's, and its conduction-band bottom 0.15 eV above r²SCAN+rVV10's, whose gap is 1.27 eV with the supercell's settings. These values leave out spin–orbit coupling, which narrows the ground state's gap by 0.06 eV. Unless it is said below, a deep level stays put while those edges move, so its depth changes by that edge's shift.", "The level (0/−1) is shallow: no deeper state of its hole was found by a search that began in PBEsol, and a hydrogen-like model with a calculated band mass of 0.3 free-electron masses binds it by under 0.01 eV.", "At a charge of −1, it has 3 La at 2.23 to 2.33 Å, where Te had 2 Ga at 3.10 Å and 4 La at 3.28 to 3.36 Å (of which 1 La is now 4.07 Å away and 2 Ga are now 3.92 to 4.03 Å away), and lies 0.9 Å off the site, and one La atom has moved 1.1 Å towards the defect's site.", "These energies put the crystal 23 meV per atom above its competing phases of other formulas, which is within the functional's error, so it is taken as level with them, which narrows the chemical potentials' range or fixes them.", "Much of the conduction-band bottom lies on La, whose 4f levels r²SCAN+rVV10 misplaces, so the defect's levels are less sure than usual.", "These further numbers aren't settled. A state at a charge of +1 isn't counted, since a carrier is too loosely held for this method to be trusted on its energy. If it is counted, then by r²SCAN+rVV10's own states, at +1 and −1, (+1/−1) lies 0.00 eV above the valence-band top. A carrier in a wide orbital is counted from its band edge there, and moves with it from r²SCAN to HSE06. The energy of so spread a hole depends on the cell. At its one k-point, the perfect crystal's highest filled level lies 0.25 eV below the valence-band top."]}, "run_times": {"this_property": ["Our DFT code, r²SCAN single point, 2 runs (8 atoms): 6 s (36 k-points) and 18 s (160 k-points) on 4 vCPUs (Intel Xeon).", "Our DFT code, r²SCAN single point with band energies, 4 runs (8 atoms, 36 k-points): from 8 s (bands at 20 k-points) to 18 s (bands at 110 k-points) on 4 vCPUs, summing to 52 s.", "Our DFT code, r²SCAN single point with band energies (8 atoms, 36 k-points, bands at 46 k-points): 5 s on 16 vCPUs (AMD EPYC).", "Our DFT code, HSE06 single point with band energies (8 atoms, 72 k-points, bands at 6 k-points): 4.0 min on 16 vCPUs (Intel Xeon).", "Our DFT code, r²SCAN single point with band energies (8 atoms, 96 k-points, bands at 4 k-points): 7 s on 4 vCPUs (AMD EPYC 9R45).", "Our DFT code, r²SCAN DFPT Γ-point phonons, permittivity and Born charges with their ground state (8 atoms, 96 k-points, 288-point k-mesh for the density and further k-points of its own for the field's response): 99 s on 16 vCPUs (AMD EPYC).", "pydefect, finite-size charge corrections, 10 runs: 2 to 4 s each on 4 vCPUs, summing to 30 s.", "Its runs, timed or not, include those on the perfect crystal, and any on an element, but not those behind its hull of competing phases."]}}